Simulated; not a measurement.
{"formula": "Cs2RbMgF6", "space_group": "Fm-3m", "property": "band gap", "method": {"name": "HSE06, without phonons or spin–orbit coupling", "program": "dft", "known_error": "We have no test on such magnets, and in our tests on 44 magnetic insulators of 3d metals HSE06 missed the measured gap by 0.7 eV on average."}, "notes": ["Whether the gap is direct is judged in the zone of the magnetic cell, which is twice as large as the crystal's primitive cell and folds its bands.", "The remaining notes are on the crystal's structure and ground state.", "r²SCAN can choose the wrong magnetic order, or give one to a crystal that really has none."], "caution": "The crystal's structure or ground state is in some doubt; see the notes after the results.", "values": {"band_gap_eV": 0.71, "gap_type": "direct", "least_direct_gap_eV": 0.71, "sizes_of_the_largest_moments_within_atomic_spheres_μB": {"F": 0.17}}, "structure": {"cell": {"a": 9.276}, "sites": [["Cs", "8c", 0.25, 0.25, 0.25], ["Rb", "4a", 0, 0, 0], ["Mg", "4b", 0.5, 0.5, 0.5], ["F", "24e", 0.2879, 0, 0]], "relaxed_in": "r²SCAN", "starting_structure": "a calculated one from the Alexandria database"}, "ground_state": {"method": "r²SCAN", "program": "dft", "energy_above_hull_meV_per_atom": 67, "band_gap_eV": 0.09, "magnetic_order": "antiferromagnetic", "kind_of_order_is_decided_in_this_method": false}, "notes_on_the_results": {"notes": ["The remaining notes are on the crystal's structure and ground state.", "The magnetic order is undecided, since the lowest states are too close to rank with confidence.", "In its magnetic order, a distortion strains the crystal by up to 0.7%, which is averaged out in the structure that is given."]}, "run_times": {"this_property": ["HSE06 single point with band energies, 2 runs (20 atoms, 25 k-points, spin-polarised): 24 s (bands at 6 k-points) and 41 s (bands at 5 k-points) on 16 vCPUs."]}}